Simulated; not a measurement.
{"formula": "C12H11NO3S2", "space_group": "P2_1", "property": "refractive index and optical absorption", "method": {"name": "r²SCAN+rVV10 by independent particles, moved to HSE06's gap, without excitons, local fields, phonons or spin–orbit coupling", "program": "dft", "known_error": "In our tests on three crystals of molecules or rare-gas atoms the refractive index was 6 to 9% too high, partly because their relaxed cells are denser than the measured ones."}, "notes": ["Local fields, which are strong in a molecule or a molecular ion, would lower the index most along its bonds, and can halve the birefringence, though they hardly changed a carbonate's.", "The onsets rest on HSE06's gap, which is too narrow in such crystals, and leave out excitons, which lower a real edge and so take back much of that error, or reverse it. In our two tests, that gap lay 0.3 and 0.4 eV above the measured edge of absorption.", "Coordinates of k are in the reciprocal axes of the conventional cell.", "The remaining notes are on the crystal's structure and ground state.", "In a crystal of molecules, the gap in r²SCAN+rVV10 was typically 35 to 45% narrower than by G₀W₀ in our tests."], "structure": {"cell": {"a": 7.045, "b": 12.102, "c": 7.546, "beta": 99.63}, "sites": [["C", "2a", 0.0043, 0, 0.2319], ["C", "2a", 0.0601, 0.247, 0.2337], ["C", "2a", 0.0835, 0.0229, 0.7329], ["C", "2a", 0.1005, 0.584, 0.8628], ["C", "2a", 0.0914, 0.4034, 0.7371], ["C", "2a", 0.1267, 0.5093, 0.3203], ["C", "2a", 0.2565, 0.5775, 0.416], ["C", "2a", 0.2947, 0.5744, 0.9291], ["C", "2a", 0.2881, 0.3904, 0.801], ["C", "2a", 0.3875, 0.4769, 0.8973], ["C", "2a", 0.3889, 0.2848, 0.7716], ["C", "2a", 0.4098, 0.4013, 0.3309], ["H", "2a", 0.0123, 0.337, 0.6614], ["H", "2a", 0.1237, 0.0293, 0.8789], ["H", "2a", 0.1282, 0.0974, 0.6708], ["H", "2a", 0.1567, 0.0105, 0.2816], ["H", "2a", 0.1603, 0.9517, 0.6896], ["H", "2a", 0.2291, 0.6561, 0.4742], ["H", "2a", 0.3705, 0.6422, 1.0029], ["H", "2a", 0.3566, 0.2221, 0.8669], ["H", "2a", 0.3422, 0.253, 0.6361], ["H", "2a", 0.4551, 0.796, 0.2073], ["H", "2a", 0.46, 0.9677, 0.0512], ["O", "2a", -0.0098, 0.1824, 0.0962], ["O", "2a", 0.0701, 0.2318, 0.3912], ["O", "2a", 0.1179, 0.3411, 0.1544], ["N", "2a", 0.2164, 0.4134, 0.277], ["S", "2a", 0.4588, 0.7934, 0.7102], ["S", "2a", 0.4849, 0.5209, 0.4491]], "relaxed_in": "r²SCAN+rVV10", "starting_structure": "a measured one from the Crystallography Open Database"}, "values": {"refractive_index_at_long_wavelengths": 1.78, "electronic_permittivity": 3.18, "refractive_index_at_589_nm": 1.84, "refractive_index_at_589_nm_by_polarisation": {"at 8° from c": 1.66, "nearly perpendicular to the bc plane": 1.89, "along b": 1.96}, "birefringence_at_long_wavelengths": 0.255, "birefringence_at_589_nm": 0.304, "abbe_number": 18, "onset_of_direct_absorption_at_1_per_μm_eV": 3.98, "onset_above_band_gap_eV": 0.0, "onset_of_direct_absorption_at_10_per_μm_eV": 3.98, "direct_absorption_at_589_nm_per_μm": 0, "efficiency_of_an_ideal_solar_cell_0.5_μm_thick_by_direct_absorption_percent": 0.0}, "ground_state": {"method": "r²SCAN+rVV10", "program": "dft", "energy_above_hull_meV_per_atom": 282, "magnetic_order": "none"}, "notes_on_the_results": {"notes": ["Every transition is moved up by 0.72 eV, which makes the least direct gap 3.98 eV, as in HSE06. That is also its band gap.", "The transition across r²SCAN+rVV10's least direct gap, at the zone-boundary point k = (0.5, 0, −0.5), is weak: its Kane energy 2|p|²/m is 0.92 eV, as a mean over polarisations. That is summed over the 2 transitions within about 0.03 eV of the lowest. The first transition at that point whose mean Kane energy is 1 eV or more lies 0.04 eV higher. But absorption is strong just above that gap, so the transition across the least direct gap doesn't describe the edge.", "Some polarisation reaches 1 per μm at 3.98 eV, and at 4.68 eV all of them do, a spread of 0.70 eV. The first polarisation lies along b and the last perpendicular to the ab plane, 90° apart. In between, the strongest absorption falls back to 0.00 per μm, at 4.26 eV.", "Up to 11 eV, the mean ε₂, smoothed by 0.1 eV, has 5 peaks, of which the lowest in energy and the most prominent are 4.9 at 4.0 eV, 4.2 at 5.7 eV, 4.3 at 6.1 eV and 2.3 at 9.1 eV.", "The remaining notes are on the crystal's structure and ground state.", "Its volume ends 7% smaller than in the measured structure from which it began. The calculation leaves out thermal and zero-point expansion."]}, "run_times": {"this_property": ["HSE06 single point with band energies (58 atoms, 8 k-points, bands at 6 k-points): 59 s on 16 vCPUs (Intel Xeon).", "r²SCAN+rVV10 single point with independent-particle optics (58 atoms, 36 k-points, 18-point k-mesh for the optics, 242 bands, k·p interpolation between the k-points): 43 s on 16 vCPUs (AMD EPYC).", "r²SCAN+rVV10 single point with independent-particle optics (58 atoms, 36 k-points, 1 k-point for the optics, 84 empty bands): 43 s on 16 vCPUs (Intel Xeon).", "Together these used 39 vCPU-minutes."]}}